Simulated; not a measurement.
{"formula": "LiTcF5", "space_group": "C2/c", "property": "band gap", "method": {"name": "HSE06, without phonons or spin–orbit coupling", "program": "dft", "known_error": "In our one test on a magnet of a 4d or 5d metal HSE06's gap was about 2 eV wider than the measured one, and in 44 magnetic insulators of 3d metals it missed by 0.7 eV on average."}, "notes": ["Excitations within a partly filled d shell can absorb light far below this gap.", "Coordinates of k are in the reciprocal axes of the conventional cell.", "The remaining notes are on the crystal's structure and ground state.", "r²SCAN can choose the wrong magnetic order, or give one to a crystal that really has none."], "values": {"band_gap_eV": 3.63, "gap_type": "indirect", "valence_top_at": "zone-boundary point k = (0.5, 0.5, −0.5)", "conduction_bottom_at": "Γ", "least_direct_gap_eV": 3.67, "least_direct_gap_at": "zone-boundary point k = (1, 0, 0)"}, "structure": {"cell": {"a": 8.094, "b": 7.029, "c": 7.651, "beta": 118.65}, "sites": [["Li", "4e", 0, 0.4291, 0.25], ["Tc", "4a", 0, 0, 0], ["F", "4e", 0, 0.9214, 0.25], ["F", "8f", 0.0394, 0.2604, 0.4555], ["F", "8f", 0.2338, 0.4559, 0.8533]], "relaxed_in": "r²SCAN", "starting_structure": "a calculated one from the Alexandria database"}, "ground_state": {"method": "r²SCAN", "program": "dft", "energy_above_hull_meV_per_atom": 19, "band_gap_eV": 2.03, "magnetic_order": "antiferromagnetic"}, "run_times": {"this_property": ["HSE06 single point with band energies (14 atoms, 36 k-points, bands at 6 k-points, spin-polarised): 52 s on 16 vCPUs (Intel Xeon)."]}}